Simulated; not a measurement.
{"material": "Cu2HfAl", "space_group": "Fm-3m (225)", "method": "Plane-wave PAW DFT in our DFT code, on a perfect, fully ordered crystal, which may really be disordered, or stable only at another pressure or temperature. The main method, r²SCAN, relaxed it at 0 K within its space group, and searched its primitive cell for a lower electronic or magnetic state. Its Fermi surface is in r²SCAN, PBEsol, LAK (the meta-GGA of Lebeda, Aschebrock and Kümmel), HSE06 and r²SCAN with spin–orbit coupling, all from that structure and any moments, with no further search. Spin–orbit coupling is left out unless it's named. The interpolated bands were cut into sheets at a row of energies, for a thermal mean at 295 K, and Chambers's formula was summed over the electrons' semiclassical orbits on them, without magnetic breakdown. Except in any section on phonons, the scattering isn't calculated. Every state is assumed to have either the same mean free path λ or the same relaxation time, whose size then cancels from the weak-field Hall coefficient.", "definitions": "The Hall tensor R is that of E = (R B) × J, and is negative for electrons. Its mean is a third of its trace. The Hall density is 1/|eR|, from that mean, and counts the carriers only for a single round pocket. ρλ is the resistivity times an equal path, and its mean is that of the mean conductivity. The Hall mobility is the size of the mean R over the mean resistivity, so in an anisotropic metal it mixes directions. It's left out where the anisotropy is extreme, or puts it above the mobility for every choice of axes. The ballistic conductance is per area of the named plane. x lies along a, y in the plane of a and b, and z at right angles to both.", "tests": "Our tests, as shares of a Hall tensor's largest component (or of 0.5e-10 m³/C, if that is more), for assumed scattering: in the main method, finer meshes and sheets moved about 4,000 metals' tensors at 0 K by a median 0.3%, about one in 100 by over 10%, and the worst by 56%. Our own sum over the triangles stands in for the orbits where the usual sheets failed, where ρλ differs over tenfold between directions, or where the tensors at 0 and 295 K lie very far apart. In PBEsol, VASP with BoltzTraP2 repeated 131 cells of up to 8 atoms within a median 2.5% for equal paths and 5% for equal times, though a tenth were over about 20% off, and the worst 73%. The finer settings moved the mean transverse magnetoresistance at 100 T nm by a median 0.3% of itself and up to 20%, where it's over 0.001%. HSE06's k-mesh is twice as coarse as the others', and neither it nor the phonons' meshes were tested.", "lab_check": "Our Hall coefficients missed their lab check, which was fixed beforehand for equal paths. In 15 nonmagnetic compounds at room temperature, two of them silicides and none an aluminide, the main method's differed from the measured ones by a median 59%, with one sign wrong, and 5 of 14 elements' signs were wrong too. For equal times the compounds' differed by 57%, with no sign wrong. With the phonons' own scattering they differed by 39%, with no sign wrong, in the 14 that gave a value. Most of the measurements are of films or were read off figures, and three doubtful ones were left out. Other studies of three of our worst misses, which we looked for only afterwards, differ from those used by up to tenfold and lie nearer to ours, so these figures may overstate our errors up to twofold.", "series": ["Crystals in Fm-3m with 1 Al, 2 Cu and 1 X in the primitive cell: Hall coefficients", "Crystals in Fm-3m with 1 Al, 1 Hf and 2 X in the primitive cell: Hall coefficients"], "with_the_phonons'_scattering": {"method": "The linearised Boltzmann equation was solved at 295 K, at each functional's own 0 K lattice and without spin–orbit coupling, with harmonic phonons and their couplings from density-functional perturbation theory. It leaves out thermal expansion, anharmonicity, defects and all other scattering. The mean free path is ρλ over the resistivity, averaged over three axes.", "by_method": {"r²SCAN": {"Hall_coefficient_1e-10_m3_C": -2.43, "resistivity_uohm_cm": 12.9, "mean_free_path_nm": 9.19, "Hall_mobility_cm2_V_s": 19.0, "cell_lengths_A": [6.16, 6.16, 6.16]}, "PBEsol": {"Hall_coefficient_1e-10_m3_C": -2.49, "resistivity_uohm_cm": 13.3, "mean_free_path_nm": 8.75, "Hall_mobility_cm2_V_s": 19.0, "cell_lengths_A": [6.138, 6.138, 6.138]}, "RPBE": {"Hall_coefficient_1e-10_m3_C": -2.69, "resistivity_uohm_cm": 13.5, "mean_free_path_nm": 8.96, "Hall_mobility_cm2_V_s": 20.0, "cell_lengths_A": [6.271, 6.271, 6.271]}}, "the_resistivity's_lab_check": "This method missed its lab check. At room temperature the main method differed from the measured phonon-limited resistivities of 10 compounds by a factor of 1.6 on average (7 too low). Studies of one compound can differ by 70%. It differed from 16 less certain values, most of which include defects' resistance, by a factor of 1.9 on average (15 too low)."}, "Hall_coefficient_at_295_K_for_assumed_scattering_1e-10_m3_C": {"r²SCAN": {"equal_mean_free_paths": -2.24, "equal_relaxation_times": -2.22}, "PBEsol": {"equal_mean_free_paths": -2.27, "equal_relaxation_times": -2.25}, "LAK": {"equal_mean_free_paths": -2.17, "equal_relaxation_times": -2.14}, "HSE06": {"equal_mean_free_paths": -2.06, "equal_relaxation_times": -2.07}, "r²SCAN with spin–orbit coupling": {"equal_mean_free_paths": -2.25, "equal_relaxation_times": -2.23}}, "its_mean_for_equal_paths": {"sign": "All 5 methods with a value have it negative, though they share that assumption.", "range_across_methods_1e-10_m3_C": 0.21, "as_percent_of_their_mean_size": 9.6}, "from_that_mean": {"r²SCAN": {"sign": "as of electrons", "Hall_density_1e22_per_cm3": 2.79, "Hall_density_per_atom": 0.408, "Hall_mobility_for_each_nm_of_path_cm2_V_s": 1.89}, "PBEsol": {"sign": "as of electrons", "Hall_density_1e22_per_cm3": 2.74, "Hall_density_per_atom": 0.401, "Hall_mobility_for_each_nm_of_path_cm2_V_s": 1.94}, "LAK": {"sign": "as of electrons", "Hall_density_1e22_per_cm3": 2.87, "Hall_density_per_atom": 0.42, "Hall_mobility_for_each_nm_of_path_cm2_V_s": 1.82}, "HSE06": {"sign": "as of electrons", "Hall_density_1e22_per_cm3": 3.04, "Hall_density_per_atom": 0.444, "Hall_mobility_for_each_nm_of_path_cm2_V_s": 1.73}, "r²SCAN with spin–orbit coupling": {"sign": "as of electrons", "Hall_density_1e22_per_cm3": 2.78, "Hall_density_per_atom": 0.406, "Hall_mobility_for_each_nm_of_path_cm2_V_s": 1.9}}, "by_band_in_r²SCAN_for_equal_paths": {"about": "The bands near the Fermi level, upwards in energy, but for those with next to no part. Two that a screw axis sticks together on a face of the zone count as one.", "bands": [{"percent_of_the_conductivity": 100.0, "part_of_the_mean_Hall_coefficient_1e-10_m3_C": -2.24}]}, "magnetoresistance": {"about": "The rise of the resistivity in a field, in % and to no finer than 0.001, for equal paths. It depends only on the field times the path. A mean is over fields and currents along x, y and z. These values have no lab check.", "transverse_mean": {"r²SCAN": {"100 T nm": 0.2, "1000 T nm": 10.0}, "PBEsol": {"100 T nm": 0.21, "1000 T nm": 11.0}, "LAK": {"100 T nm": 0.19, "1000 T nm": 10.0}, "HSE06": {"100 T nm": 0.2, "1000 T nm": 11.0}, "r²SCAN with spin–orbit coupling": {"100 T nm": 0.2, "1000 T nm": 10.0}}, "longitudinal_mean": {"r²SCAN": {"100 T nm": 0.28, "1000 T nm": 14.0}, "PBEsol": {"100 T nm": 0.29, "1000 T nm": 14.0}, "LAK": {"100 T nm": 0.27, "1000 T nm": 14.0}, "HSE06": {"100 T nm": 0.28, "1000 T nm": 14.0}, "r²SCAN with spin–orbit coupling": {"100 T nm": 0.27, "1000 T nm": 13.0}}}, "Fermi_surface": {"r²SCAN": {"rho_lambda_1e-16_ohm_m2": 11.8, "mean_speed_1e5_m_s": 8.19, "ballistic_conductance_1e15_S_m2": {"(001)": 0.589, "(110)": 0.629, "(111)": 0.672}}, "PBEsol": {"rho_lambda_1e-16_ohm_m2": 11.7, "mean_speed_1e5_m_s": 7.67, "ballistic_conductance_1e15_S_m2": {"(001)": 0.599, "(110)": 0.637, "(111)": 0.677}}, "LAK": {"rho_lambda_1e-16_ohm_m2": 11.9, "mean_speed_1e5_m_s": 8.38, "ballistic_conductance_1e15_S_m2": {"(001)": 0.582, "(110)": 0.624, "(111)": 0.669}}, "HSE06": {"rho_lambda_1e-16_ohm_m2": 11.9, "mean_speed_1e5_m_s": 9.4, "ballistic_conductance_1e15_S_m2": {"(001)": 0.584, "(110)": 0.625, "(111)": 0.667}}, "r²SCAN with spin–orbit coupling": {"rho_lambda_1e-16_ohm_m2": 11.8, "mean_speed_1e5_m_s": 8.15, "ballistic_conductance_1e15_S_m2": {"(001)": 0.589, "(110)": 0.629, "(111)": 0.673}}}, "at_0_K": {"Hall_coefficient_1e-10_m3_C": {"r²SCAN": {"equal_mean_free_paths": -2.23, "equal_relaxation_times": -2.22}}, "largest_change_of_a_component_with_finer_meshes_and_sheets_in_r²SCAN": {"equal_mean_free_paths": {"1e-10_m3_C": 0.002, "percent_of_the_largest_component": 0.1}, "equal_relaxation_times": {"1e-10_m3_C": 0.001, "percent_of_the_largest_component": 0.1}}}, "copper_calculated_likewise": {"Hall_coefficient_at_295_K_1e-10_m3_C": {"with_the_phonons'_scattering": {"r²SCAN": -0.399, "PBEsol": -0.389, "RPBE": -0.477}, "equal_mean_free_paths": {"r²SCAN": -0.357, "PBEsol": -0.358, "LAK": -0.35, "HSE06": -0.375}, "equal_relaxation_times": {"r²SCAN": -0.452, "PBEsol": -0.453, "LAK": -0.444, "HSE06": -0.472}}, "transverse_magnetoresistance_at_100_T_nm_percent": {"r²SCAN": 0.027, "PBEsol": 0.027, "LAK": 0.027, "HSE06": 0.028}}, "structure_in_r²SCAN": {"conventional_cell": {"lengths_A": [6.1604, 6.1604, 6.1604], "angles_deg": [90.0, 90.0, 90.0]}, "primitive_vectors_A": [[0.0, 3.0802, 3.0802], [3.0802, 0.0, 3.0802], [3.0802, 3.0802, 0.0]], "fractional_sites": [["Hf", 0.5, 0.5, 0.5], ["Al", 0.0, 0.0, 0.0], ["Cu", 0.25, 0.25, 0.25], ["Cu", 0.75, 0.75, 0.75]]}, "run_times": ["r²SCAN relaxation of the crystal, with a search for lower electronic states, in our DFT code (4 atoms): 19 s on 32 vCPUs (AMD EPYC).", "r²SCAN Fermi sheets at 295 K, with their orbits in a magnetic field, in our DFT code (4 atoms): 49 s on 16 vCPUs (AMD EPYC 9755).", "r²SCAN Fermi sheets at 0 K, with their orbits in a magnetic field, in our DFT code, 2 runs (4 atoms): 17 to 18 s each on 16 vCPUs (AMD EPYC 9755, Intel Xeon).", "PBEsol Fermi sheets at 295 K, with their orbits in a magnetic field, in our DFT code (4 atoms): 42 s on 16 vCPUs (Intel Xeon).", "LAK Fermi sheets at 295 K, with their orbits in a magnetic field, in our DFT code (4 atoms): 41 s on 16 vCPUs (Intel Xeon).", "HSE06 Fermi sheets at 295 K, with their orbits in a magnetic field, in our DFT code (4 atoms): 57 s on 16 vCPUs (Intel Xeon).", "r²SCAN with spin–orbit coupling Fermi sheets at 295 K, with their orbits in a magnetic field, in our DFT code (4 atoms): 70 s on 16 vCPUs (AMD EPYC 9755).", "r²SCAN phonons and their Hall coefficient, in our DFT code (4 atoms): 230 s on 32 vCPUs (AMD EPYC).", "PBEsol relaxation of the crystal, with a search for lower electronic states, in our DFT code (4 atoms): 28 s on 32 vCPUs (Intel Xeon).", "PBEsol phonons and their Hall coefficient, in our DFT code (4 atoms): 436 s on 32 vCPUs (Intel Xeon).", "RPBE relaxation of the crystal, with a search for lower electronic states, in our DFT code (4 atoms): 20 s on 32 vCPUs (Intel Xeon).", "RPBE phonons and their Hall coefficient, in our DFT code (4 atoms): 217 s on 32 vCPUs (Intel Xeon)."]}